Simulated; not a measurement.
{"formula": "Zn4Ga3Al", "space_group": "C2/m", "property": "relaxed structure and formation energy", "method": {"name": "r²SCAN", "program": "dft", "known_error": "On alloys and other crystals with few anions or none in our tests, it missed measured formation enthalpies by 0.05 eV per atom and volumes by 1.5% on average. Its competing phases and elements may have used any of our builds. Put on one zero, their energies agreed within 0.13 meV per atom in nine of ten, but about one magnetic run in fifty ended in another state."}, "notes": ["The hull is built from a list of measured and predicted phases of these elements, in the same method. Most of those were relaxed by a learned potential and then loosely by DFT, which in a few left the potential's cell as it was.", "The states at the Fermi level are averaged over about 0.1 eV.", "A label such as Zn1 counts that element's sites, in the structure's order.", "The formation energy is relative to hcp Zn, α-Ga and fcc Al.", "Our list of phases has no other structure of this formula, so none was compared."], "caution": "Some of these results are doubtful; see the notes after them.", "values": {"formation_energy_eV_per_atom": 0.09, "energy_above_hull_meV_per_atom": 90, "cohesive_energy_eV_per_atom": 2.16, "band_gap_eV": 0.0, "states_at_fermi_level_per_eV_per_atom": 0.28, "unenhanced_sommerfeld_coefficient_mJ_per_K2_per_mol_of_atoms": 0.65, "density_g_per_cm3": 6.07, "volume_Å3_per_atom": 17.03, "magnetic_order": "none", "dimensions_of_bonding": 3, "is_polar": false, "nearest_neighbours_Å": {"Zn–Ga": 2.55, "Zn–Al": 2.58, "Ga–Ga": 2.72}, "neighbours": {"Zn1": "2 Ga at 2.55 and 3.11 Å, 2 Al at 2.58 Å and 5 Zn (1 at 2.62, 2 at 2.64 and 2 at 2.74 Å)", "Zn2": "3 Ga (2 at 2.57 and 1 at 2.77 Å) and 7 Zn at 2.61 to 2.74 Å", "Ga1": "4 Ga (2 at 2.72 and 2 at 2.74 Å), 2 Zn at 3.11 Å and 4 Al at 3.26 Å", "Ga2": "4 Zn (1 at 2.55, 2 at 2.57 and 1 at 2.77 Å) and 3 Ga (1 at 2.72 and 2 at 2.74 Å)", "Al": "4 Zn at 2.58 Å, 2 Al at 2.74 Å and 4 Ga at 3.26 Å"}, "lowest_mixture_of_other_formulas": [{"formula": "Zn", "share_of_atoms": 0.5}, {"formula": "Ga", "share_of_atoms": 0.375}, {"formula": "Al", "share_of_atoms": 0.125}], "energy_above_that_mixture_meV_per_atom": 90}, "structure": {"cell": {"a": 16.839, "b": 2.738, "c": 5.912, "beta": 91.73}, "sites": [["Zn", "4i", 0.124, 0, 0.4015], ["Zn", "4i", 0.2771, 0, 0.3307], ["Ga", "2a", 0, 0, 0], ["Ga", "4i", 0.1615, 0, 0.9871], ["Al", "2d", 0, 0.5, 0.5]], "relaxed_in": "r²SCAN", "before_relaxation": {"source": "a calculated one from the Alexandria database", "space_group": "C2/m", "cell": {"a": 18.545, "b": 2.816, "c": 5.319, "beta": 90.42}, "sites": [["Zn", "4i", 0.1248, 0, 0.4772], ["Zn", "4i", 0.261, 0, 0.2863], ["Ga", "2a", 0, 0, 0], ["Ga", "4i", 0.1436, 0, 0.9872], ["Al", "2d", 0, 0.5, 0.5]]}}, "notes_on_the_results": {"notes": ["DFT reaches this structure both by itself and after a learned potential has taken the relaxation's first steps. No distortion of lower symmetry was looked for, except any that an order of spins or orbitals brings, so the crystal may be unstable against one.", "The crystal's relaxation moved far from the starting structure.", "No lower state came from starting with parallel spins."]}, "run_times": {"relaxation_and_ground_state": ["The learned potential PET-MAD, first guess at the structure, which DFT may not use (8 atoms): 16 s on 4 vCPUs (AMD EPYC).", "r²SCAN single point, 5 runs (8 atoms): from 10 s (80 k-points, spin-polarised) to 22 s (270 k-points, spin-polarised, light settings) on 4 vCPUs (AMD EPYC), summing to 74 s.", "r²SCAN single point (8 atoms, 756 k-points): 8 s on 16 vCPUs (AMD EPYC).", "r²SCAN relaxation, 3 runs (8 atoms): from 8 s (320 k-points, 7 steps) to 15 s (320 k-points, 9 steps) on 16 vCPUs (AMD EPYC), summing to 37 s.", "r²SCAN relaxation, 2 runs (8 atoms, 120 k-points): 7 s (2 steps) and 24 s (11 steps) on 4 vCPUs (AMD EPYC).", "r²SCAN single point with band energies (8 atoms, 360 k-points, bands at 431 k-points): 12 s on 16 vCPUs (AMD EPYC).", "Together these used 23 vCPU-minutes."]}}